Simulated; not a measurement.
{"material": "amorphous SiO₂/largely crystalline HfO₂ with an oxide layer of 50% B and 50% Ca", "family": "dipole layers between amorphous silica and largely crystalline hafnia", "design": {"dopant": "Ca", "codopant": "B", "share": 50}, "added_cations_1e14_per_cm2": {"B": 3.63, "Ca": 3.63}, "method": "Learned potentials made this structure. NEP89 quenched the two films, and PET-MAD relaxed them, and then, with every mass set to 25 u, melted the middle of the stack at 5000 K, held it at 3200 K for 4.5 ps, cooled it to 1400 K in 9 ps and then to 100 K, and relaxed it. r²SCAN at 500 eV (PAW, Γ point, dipole correction) then relaxed it for up to 12 steps, towards 0.12 eV/Å. Atoms tagged 0 stayed where the potentials put them, and those tagged 2 moved as one body. The undoped stacks' and crystalline oxides' values were calculated beforehand in the DFT code, with the same PAW files. A threshold shift is the vacuum step of a blank, which is the same stack with a layer of HfO₂, less this stack's.", "check_against_measurements": "This method missed its check: for six elements, differences between mean shifts were 0.32 V off, where 0.25 was allowed and predicting no change gives 0.44. That supports a large change's direction, and not its size. The other quantities are unchecked. No measured shift was compared for B. No measured shift was compared for Ca.", "limits": "There is no silicon channel, gate metal or fixed charge, and the layer was put at the interface by hand. The potentials have no explicit long-range electrostatics. PET-MAD's energies favour large dipoles more than r²SCAN's do, so it probably exaggerates differences between layers. The slab's free faces can set its gap. The melt's height is fixed by an assumed volume for each oxide, which the added thickness mostly repeats.", "note": "This is one small glass. Its step scatters from glass to glass by 0.6 to 1.2 V, depending on the layer, so only the mean of many is a prediction. A state's shares are as the DFT code divides it among the atoms, and another division would give other shares.", "zero_of_the_shifts": "The blank only adds HfO₂ to HfO₂, which should shift nothing, yet its vacuum step lies 0.26 ± 0.05 V from that of the stack with no layer, for an unknown cause. So the zero of these shifts is unsure by about that much, and those from the blank were mostly more negative than the measured ones.", "threshold_shift_of_all_cells_V": {"mean": -0.657, "standard_error": 0.076, "cells": 128, "mean_from_the_stack_with_no_layer": -0.392}, "r2SCAN": {"vacuum_step_hafnia_less_silica_eV": -2.064, "slab_gap_eV": 3.162, "highest_filled_state_shares": {"O": 0.95, "Si": 0.03, "Hf": 0.0, "B": 0.0, "Ca": 0.03}, "lowest_empty_state_shares": {"O": 0.39, "Si": 0.0, "Hf": 0.61, "B": 0.0, "Ca": 0.0}, "threshold_shift_V": 0.788, "largest_force_left_eV_per_angstrom": 0.098, "dopants": {"B": {"effective_coordination_number": 2.95, "oxygen_bond_angstrom": 1.373, "share_of_its_oxygens_on_Si": 0.25, "share_of_its_oxygens_on_Hf": 0.58}, "Ca": {"effective_coordination_number": 5.19, "oxygen_bond_angstrom": 2.343, "share_of_its_oxygens_on_Si": 0.3, "share_of_its_oxygens_on_Hf": 0.65}}, "Si_O_Si_bridges": 45, "oxygens_on_one_Si": 6, "O_O_bonds": 0}, "structure_from_the_learned_potentials": {"cell_angstrom": [10.5, 10.5, 29.0], "elements": "O O O O O O Si O Si Si Si O O O O O Si Si Si O O O O O O Si Si Si O O O Si O O O O Si O O O O Si O O O O Si Si O O Si Si O O Si O O O O O Si Si Si Si O O O Si O O O Si O O Hf O O Hf Hf Hf O O O Hf O O O O Hf O O O Hf O O Hf O O O O Hf O Hf O O Hf O O O O O O Hf Hf Hf O Hf Hf O O O Hf Hf O Hf O O O Hf O Hf O O O O O O O O Hf Hf O O Hf O B B B O Ca O Ca O B O O O O Ca O Ca O", "tags": "010001100100101110101101100111011110100001101111011100001100000110101010222211121121122122122121222111221222211122111111122211121211212121222211111111111111111111", "positions_angstrom": [[2.609, 7.785, 8.409], [5.075, 4.269, 12.771], [5.663, 5.964, 8.626], [4.306, 8.141, 6.461], [8.296, 1.01, 6.298], [6.608, 5.905, 11.635], [7.805, 2.3, 12.774], [8.242, 5.737, 7.621], [5.286, 4.387, 8.56], [9.803, 4.31, 11.86], [10.488, 8.053, 6.575], [6.395, 3.799, 7.55], [2.992, 2.791, 11.763], [2.153, 3.563, 5.841], [5.281, 3.996, 10.12], [1.249, 9.726, 9.602], [2.233, 4.196, 11.553], [8.825, 5.439, 6.135], [1.286, 8.128, 9.292], [3.838, 4.085, 7.898], [4.685, 1.111, 10.372], [2.899, 5.613, 11.936], [0.274, 1.742, 6.131], [7.115, 3.163, 11.587], [5.426, 9.559, 12.661], [6.728, 1.001, 6.628], [0.624, 3.317, 6.375], [3.898, 9.418, 13.072], [7.956, 6.975, 9.782], [9.505, 10.33, 10.798], [6.477, 1.127, 8.256], [5.703, 0.262, 9.415], [0.829, 4.257, 12.373], [6.905, 10.094, 10.268], [4.943, 1.883, 12.988], [6.797, 8.0, 7.645], [0.601, 3.35, 9.489], [1.538, 8.068, 6.057], [9.853, 0.628, 8.325], [2.889, 5.972, 6.386], [6.051, 10.086, 6.204], [2.052, 7.005, 12.165], [0.795, 1.8, 9.977], [4.785, 4.361, 5.481], [3.064, 0.19, 12.341], [1.859, 4.222, 9.988], [3.9, 1.434, 11.775], [0.097, 0.35, 9.72], [9.567, 6.902, 5.837], [9.764, 3.866, 10.288], [8.035, 9.935, 11.395], [7.957, 6.805, 11.383], [9.976, 4.324, 5.805], [4.895, 9.647, 8.525], [7.15, 6.618, 8.438], [6.222, 2.207, 5.644], [1.018, 6.862, 13.443], [1.263, 7.348, 10.735], [7.487, 4.775, 5.372], [0.604, 3.731, 7.929], [3.409, 4.463, 6.364], [5.507, 8.925, 7.207], [6.265, 3.812, 5.93], [6.044, 4.393, 11.497], [3.135, 8.116, 12.486], [0.049, 7.833, 8.227], [9.212, 3.148, 12.893], [2.859, 7.511, 6.825], [9.117, 5.788, 11.966], [9.984, 9.557, 6.226], [7.847, 0.663, 12.525], [9.77, 0.587, 6.718], [8.924, 3.586, 21.614], [1.932, 8.836, 21.621], [7.175, 10.25, 22.1], [3.675, 1.19, 23.628], [1.213, 3.345, 15.337], [3.865, 0.961, 17.953], [1.97, 3.907, 19.485], [5.426, 2.337, 23.202], [7.851, 2.11, 16.722], [8.706, 1.585, 19.049], [3.68, 8.882, 23.579], [0.056, 0.767, 18.258], [0.455, 7.663, 18.892], [1.928, 6.115, 21.812], [7.178, 6.441, 23.624], [0.14, 4.888, 20.004], [7.176, 5.0, 22.098], [1.927, 3.587, 21.617], [5.415, 4.324, 17.59], [5.43, 3.584, 21.615], [3.676, 10.249, 22.103], [7.238, 4.357, 19.72], [8.926, 8.834, 21.618], [6.917, 5.979, 17.6], [0.178, 6.441, 23.626], [5.425, 0.863, 21.814], [7.177, 1.192, 23.624], [4.62, 3.362, 14.843], [0.051, 6.039, 17.674], [2.537, 6.484, 15.261], [8.926, 2.338, 23.199], [3.678, 3.632, 23.573], [1.791, 5.037, 17.866], [1.929, 7.586, 23.204], [1.927, 0.864, 21.813], [0.176, 1.192, 23.626], [3.678, 6.439, 23.624], [0.573, 2.44, 19.23], [7.393, 4.85, 15.974], [3.742, 4.817, 20.047], [0.177, 10.251, 22.102], [3.677, 5.0, 22.098], [9.031, 8.63, 19.361], [9.08, 9.892, 17.863], [5.294, 3.541, 19.482], [6.299, 3.173, 16.017], [3.446, 2.5, 19.133], [1.996, 10.266, 18.012], [9.415, 4.389, 17.684], [5.428, 7.587, 23.2], [1.927, 2.337, 23.202], [0.176, 8.882, 23.577], [5.225, 8.486, 19.552], [3.439, 7.743, 18.792], [5.963, 7.502, 16.576], [8.927, 0.861, 21.811], [2.008, 8.884, 19.486], [5.425, 8.835, 21.615], [7.194, 0.65, 17.875], [7.153, 9.559, 19.7], [5.428, 6.112, 21.809], [5.809, 1.633, 19.047], [7.174, 8.883, 23.574], [3.74, 10.085, 19.973], [7.177, 3.634, 23.576], [5.223, 9.484, 17.711], [0.174, 3.634, 23.573], [0.176, 5.002, 22.099], [8.927, 7.587, 23.203], [8.928, 6.114, 21.812], [0.137, 9.979, 19.987], [9.119, 3.492, 19.45], [3.854, 9.524, 14.705], [1.424, 2.248, 16.095], [1.264, 6.585, 14.79], [4.856, 3.167, 13.531], [8.087, 8.36, 11.934], [3.526, 8.104, 16.33], [0.305, 1.476, 16.411], [3.021, 4.416, 16.027], [8.608, 6.972, 18.182], [6.138, 8.849, 16.776], [5.37, 1.343, 16.617], [7.043, 9.669, 16.259], [7.172, 2.448, 14.241], [0.221, 6.404, 15.715], [9.438, 3.412, 15.501], [2.66, 2.015, 16.677], [6.024, 0.197, 14.42], [6.08, 6.806, 19.232]]}, "structure_after_r2SCAN": {"cell_angstrom": [10.5, 10.5, 29.0], "elements": "O O O O O O Si O Si Si Si O O O O O Si Si Si O O O O O O Si Si Si O O O Si O O O O Si O O O O Si O O O O Si Si O O Si Si O O Si O O O O O Si Si Si Si O O O Si O O O Si O O Hf O O Hf Hf Hf O O O Hf O O O O Hf O O O Hf O O Hf O O O O Hf O Hf O O Hf O O O O O O Hf Hf Hf O Hf Hf O O O Hf Hf O Hf O O O Hf O Hf O O O O O O O O Hf Hf O O Hf O B B B O Ca O Ca O B O O O O Ca O Ca O", "tags": "010001100100101110101101100111011110100001101111011100001100000110101010222211121121122122122121222111221222211122111111122211121211212121222211111111111111111111", "positions_angstrom": [[2.609, 7.785, 8.409], [5.15, 4.231, 12.752], [5.663, 5.964, 8.626], [4.306, 8.141, 6.461], [8.296, 1.01, 6.298], [6.666, 5.874, 11.622], [7.927, 2.268, 12.679], [8.242, 5.737, 7.621], [5.286, 4.387, 8.56], [9.888, 4.33, 11.827], [10.488, 8.053, 6.575], [6.395, 3.799, 7.55], [3.063, 2.779, 11.783], [2.153, 3.563, 5.841], [5.31, 3.974, 10.112], [1.296, 9.733, 9.563], [2.318, 4.185, 11.522], [8.825, 5.439, 6.135], [1.294, 8.13, 9.28], [3.838, 4.085, 7.898], [4.746, 1.098, 10.379], [3.0, 5.607, 11.851], [0.274, 1.742, 6.131], [7.193, 3.155, 11.543], [5.544, 9.56, 12.529], [6.728, 1.001, 6.628], [0.624, 3.317, 6.375], [4.038, 9.392, 13.005], [7.977, 6.963, 9.773], [9.564, 10.252, 10.757], [6.477, 1.127, 8.256], [5.734, 0.24, 9.406], [0.914, 4.294, 12.344], [6.966, 10.048, 10.194], [5.038, 1.851, 12.982], [6.797, 8.0, 7.645], [0.645, 3.336, 9.477], [1.538, 8.068, 6.057], [9.853, 0.628, 8.325], [2.889, 5.972, 6.386], [6.051, 10.086, 6.204], [2.171, 7.006, 12.101], [0.805, 1.79, 9.984], [4.785, 4.361, 5.481], [3.158, 0.175, 12.368], [1.934, 4.165, 9.964], [3.972, 1.423, 11.782], [0.13, 0.336, 9.694], [9.567, 6.902, 5.837], [9.826, 3.904, 10.261], [8.084, 9.885, 11.33], [8.003, 6.784, 11.369], [9.976, 4.324, 5.805], [4.895, 9.647, 8.525], [7.15, 6.618, 8.438], [6.222, 2.207, 5.644], [1.193, 6.865, 13.424], [1.304, 7.353, 10.725], [7.487, 4.775, 5.372], [0.604, 3.731, 7.929], [3.409, 4.463, 6.364], [5.507, 8.925, 7.207], [6.265, 3.812, 5.93], [6.101, 4.369, 11.467], [3.268, 8.112, 12.387], [0.049, 7.833, 8.227], [9.33, 3.114, 12.813], [2.859, 7.511, 6.825], [9.176, 5.789, 11.964], [9.984, 9.557, 6.226], [7.928, 0.642, 12.428], [9.77, 0.587, 6.718], [9.342, 3.382, 21.512], [2.349, 8.634, 21.519], [7.592, 10.047, 21.997], [4.092, 0.988, 23.526], [1.51, 3.212, 15.218], [4.21, 0.82, 17.797], [2.374, 3.728, 19.383], [5.844, 2.134, 23.1], [8.179, 1.994, 16.605], [9.103, 1.43, 18.906], [4.098, 8.679, 23.477], [0.454, 0.607, 18.138], [0.853, 7.505, 18.84], [2.345, 5.912, 21.709], [7.595, 6.238, 23.521], [0.539, 4.718, 19.9], [7.594, 4.797, 21.996], [2.345, 3.384, 21.515], [5.844, 4.215, 17.554], [5.847, 3.38, 21.513], [4.093, 10.046, 22.001], [7.64, 4.193, 19.689], [9.344, 8.631, 21.515], [7.34, 5.836, 17.489], [0.596, 6.238, 23.524], [5.843, 0.66, 21.712], [7.594, 0.989, 23.522], [4.902, 3.328, 14.85], [0.418, 5.889, 17.651], [2.834, 6.412, 15.122], [9.343, 2.135, 23.097], [4.095, 3.429, 23.471], [2.154, 4.877, 17.788], [2.346, 7.383, 23.101], [2.344, 0.661, 21.711], [0.594, 0.989, 23.524], [4.096, 6.236, 23.522], [0.96, 2.279, 19.119], [7.742, 4.719, 15.839], [4.146, 4.631, 19.95], [0.594, 10.048, 22.0], [4.094, 4.797, 21.996], [9.436, 8.494, 19.263], [9.481, 9.73, 17.749], [5.702, 3.363, 19.398], [6.605, 3.07, 15.953], [3.846, 2.336, 19.013], [2.389, 10.1, 17.887], [9.719, 4.27, 17.611], [5.845, 7.384, 23.097], [2.344, 2.134, 23.099], [0.593, 8.68, 23.475], [5.637, 8.342, 19.432], [3.84, 7.605, 18.65], [6.415, 7.367, 16.444], [9.344, 0.658, 21.709], [2.417, 8.728, 19.377], [5.842, 8.632, 21.513], [7.585, 0.507, 17.742], [7.56, 9.418, 19.613], [5.845, 5.909, 21.707], [6.198, 1.467, 18.908], [7.592, 8.68, 23.472], [4.136, 9.905, 19.88], [7.594, 3.431, 23.474], [5.641, 9.328, 17.586], [0.591, 3.431, 23.471], [0.594, 4.799, 21.997], [9.345, 7.384, 23.1], [9.345, 5.91, 21.71], [0.551, 9.829, 19.88], [9.511, 3.321, 19.357], [4.094, 9.447, 14.642], [1.734, 2.119, 15.981], [1.535, 6.534, 14.732], [5.012, 3.126, 13.523], [8.13, 8.334, 11.92], [3.925, 7.951, 16.208], [0.62, 1.344, 16.301], [3.261, 4.344, 15.906], [9.003, 6.842, 18.119], [6.556, 8.715, 16.637], [5.688, 1.207, 16.475], [7.415, 9.571, 16.093], [7.333, 2.358, 14.159], [0.556, 6.308, 15.712], [9.746, 3.27, 15.412], [2.966, 1.897, 16.58], [6.246, 0.116, 14.309], [6.47, 6.664, 19.105]]}, "run_times": ["melt and quench of 2 cells with the learned potential PET-MAD, 64 runs (162 atoms): 2,116 to 6,489 s each on 4 vCPUs (AMD EPYC, Intel Xeon).", "r²SCAN relaxation, 128 runs (162 atoms): 113 to 1,052 s each on 16 vCPUs (AMD EPYC, Intel Xeon).", "HSE06 single point, 4 runs (162 atoms): 430 to 796 s each on 16 vCPUs (AMD EPYC, Intel Xeon)."]}